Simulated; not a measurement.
{"formula": "K3Np(PO4)2", "space_group": "P2_1/m", "property": "effective masses", "method": {"name": "r²SCAN without spin–orbit coupling or phonons, as the bare bands' conductivity masses, averaged over each edge's carriers at 300 K", "program": "The DFT code and BoltzTraP2 26.3.1"}, "notes": ["A carrier's mass is the harmonic mean over directions.", "The distance to the next band is the least at one k-point, among the states within 0.1 eV of the edge.", "A density-of-states mass is that of one band with both spins which would hold as many carriers.", "The moments are held in their order, which a real crystal may have lost at 300 K. Another order, even of nearly the same energy, can halve or double a heavy mass.", "Values are capped at 50 mₑ. A heavier mass is only rough, and the interpolation's noise can make it far too light.", "In reality an actinide's 5f bands are much changed by spin–orbit coupling and by correlation, which are left out, so the figures for any edge that is made of them are only a rough guide.", "Coordinates of k are in the reciprocal axes of the conventional cell.", "The remaining notes are on the crystal's structure and ground state.", "A partly filled 5f shell has several states in r²SCAN, and a calculation can end in one that is up to 0.1 eV per atom above the lowest, with another gap and another ranking of the magnetic orders.", "The ground state's moments on neptunium are the spins alone, without the orbital moments that spin–orbit coupling brings. The real moments on neptunium, and their order, may be quite different, or they may vanish.", "r²SCAN puts the filled 5f levels of neptunium too high and the empty ones too low, so the real gap may be much wider than r²SCAN's, as it was by 1.5 to 2 eV in our tests of three dioxides.", "With spin–orbit coupling a gap in r²SCAN is usually too narrow, so it needn't be nearer the real one than the gap without.", "r²SCAN can choose the wrong magnetic order, or give one to a crystal that really has none."], "caution": "Some of these results are doubtful; see the notes after them.", "structure": {"cell": {"a": 7.468, "b": 5.624, "c": 9.603, "beta": 90.81}, "sites": [["K", "2e", 0.0098, 0.25, 0.1908], ["K", "2e", 0.2982, 0.25, 0.9158], ["K", "2e", 0.8613, 0.25, 0.594], ["Np", "2e", 0.5086, 0.25, 0.2927], ["P", "2e", 0.3004, 0.25, 0.5742], ["P", "2e", 0.7373, 0.25, 0.9152], ["O", "2e", 0.2183, 0.25, 0.4253], ["O", "2e", 0.5063, 0.25, 0.5603], ["O", "2e", 0.6819, 0.25, 0.0701], ["O", "2e", 0.9401, 0.25, 0.9003], ["O", "4f", 0.2401, 0.0256, 0.6536], ["O", "4f", 0.3432, 0.5261, 0.1562]], "relaxed_in": "r²SCAN", "starting_structure": "a guess, made by putting other elements into another crystal's structure, and relaxing or resizing it with learned potentials"}, "values": {"electron_mass_mₑ": 25, "electron_masses_by_direction_mₑ": {"along b": 8.7, "at 10° from c": "over 50", "at 10° from the normal to the bc plane": "over 50"}, "electron_density_of_states_mass_mₑ": 11, "effective_density_of_conduction_states_at_300_K_per_cm3": 8.9e+20, "conduction_bottom_at": "zone-boundary point k = (0.5, 0, 0)", "distance_to_the_next_conduction_band_of_its_spin_eV": 0.0, "distance_to_the_conduction_bottom_of_the_other_spin_eV": 0.78, "hole_mass_mₑ": "over 50", "hole_masses_by_direction_mₑ": {"along b": 19, "along c": "over 50", "along a": "over 50"}, "hole_density_of_states_mass_mₑ": 21, "effective_density_of_valence_states_at_300_K_per_cm3": 2.4e+21, "valence_top_at": "zone-boundary point k = (0, 0.5, 0.5)", "distance_to_the_next_valence_band_of_its_spin_eV": 0.0, "distance_to_the_valence_top_of_the_other_spin_eV": "over 3"}, "ground_state": {"method": "r²SCAN", "program": "dft", "energy_above_hull_meV_per_atom": 0, "magnetic_order": "ferromagnetic", "kind_of_order_is_decided_in_this_method": false}, "notes_on_the_results": {"notes": ["Electrons, whose edge lies at the zone-boundary point k = (0.5, 0, 0): 8.68 mₑ along b, 420 at 10° from c and 1700 at 10° from the normal to the bc plane, with a harmonic mean of 25.4. Their density-of-states mass, that of one band with both spins which would hold as many carriers as all their valleys do, is 10.8 mₑ. At the edge's own wavevector, the next band of its spin lies 0.04 eV higher. Among the states within 0.1 eV of the edge, that vertical distance falls to zero. The other spin's edge lies about 0.78 eV higher.", "Holes, whose edge lies at the zone-boundary point k = (0, 0.5, 0.5): 18.9 mₑ along b, 210 along c and 2100 along a, with a harmonic mean of 52. Their density-of-states mass, that of one band with both spins which would hold as many carriers as all their valleys do, is 21.1 mₑ. Two bands of one spin meet at the edge, to within 5 meV. The other spin's edge lies about 3.00 eV lower.", "HSE06 puts the conduction bottom at Γ, so the electrons' masses may differ from these.", "The gap of these bands, 1.96 eV, is well under HSE06's, 3.92, so their edges may be other states than the real ones, or have other shapes.", "The remaining notes are on the crystal's structure and ground state.", "The magnetic order is undecided, since the lowest states are too close to rank with confidence.", "The gap depends on the order: in r²SCAN and on the same k-points, another state, with opposed spins and no net moment, has a gap that is 0.07 eV wider."], "on_the_method": {"known_error": "We have no test on magnets or on bands as narrow as its electrons' and holes', whose masses depend strongly on the functional, and whose real carriers often hop as small polarons."}}, "run_times": {"this_property": ["r²SCAN single point with band energies, 5 runs (28 atoms, 96 k-points, spin-polarised): from 76 s (bands at 2 k-points) to 6.1 min (bands at 320 k-points) on 16 vCPUs (Intel Xeon), summing to 18 min.", "BoltzTraP2, band interpolation and Boltzmann transport (28 atoms, 14 bands, 168 irreducible k-points): 9 s on 4 vCPUs (AMD EPYC).", "Together these used 4.9 vCPU-hours."]}}